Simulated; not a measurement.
{"formula": "AgInSe2", "space_group": "I-42d", "property": "an insulator's gap by self-consistent GW, with excitons in the screening", "method": {"name": "QSGW with the vertex, starting from the crystal as relaxed in r²SCAN+rVV10", "program": "VASP 6.6.1; our DFT code", "as_run": ["QSGW with the vertex, by VASP on top of our DFT code's G₀W₀, on the structure that r²SCAN+rVV10 relaxed in our DFT code, without spin–orbit coupling or phonons. Starting from HSE06, the levels and orbitals are iterated in both G and the screening, first plainly and then with the attraction between electrons and holes in the screening."], "by_quantity": ["band gap, least direct gap: QSGW with the vertex"], "in_general": "Quasiparticle self-consistent GW, with a vertex that adds the attraction between electrons and holes to its screening, and so removes most of plain QSGW's excess. A like method missed measured gaps by 0.3 eV on average over 101 crystals (Großmann and colleagues, 2025). Spin–orbit coupling and phonons, which both narrow gaps, are left out. Our DFT code calculates the first step and VASP the further cycles. Our own scripts extrapolate the first step in plane waves and k-points, add the cycles' change, corrected for their coarse mesh, and interpolate onto denser bands."}, "notes": ["QSGW with the vertex, by VASP on top of our DFT code's G₀W₀, on the structure that r²SCAN+rVV10 relaxed in our DFT code, without spin–orbit coupling or phonons. Starting from HSE06, the levels and orbitals are iterated in both G and the screening, first plainly and then with the attraction between electrons and holes in the screening.", "The attraction between electrons and holes makes the electrons screen more strongly, and that is what narrows the gap.", "Spin–orbit coupling on In can narrow the gap by tenths of an eV or more where its p or d states form a band edge, above all a degenerate one."], "caution": "Some of these results are doubtful; see the notes after them.", "structure": {"cell": {"a": 6.124, "c": 11.774}, "sites": [["Ag", "4a", 0, 0, 0], ["In", "4b", 0, 0, 0.5], ["Se", "8d", 0.2556, 0.25, 0.125]], "relaxed_in": "r²SCAN+rVV10", "starting_structure": "a measured one from the Crystallography Open Database"}, "values": {"band_gap_by_QSGW_with_the_vertex_in_eV": 1.23, "least_direct_gap_by_QSGW_with_the_vertex_in_eV": 1.23}, "notes_on_the_results": {"notes": ["Band gap by QSGW with the vertex: 1.23 eV, direct, at Γ.", "Between the two edge states HSE06 gives a gap of 0.93 eV, one step of GW from it gives 1.20, QSGW gives 1.39 and QSGW with the vertex gives 1.23."], "on_the_method": {"caveats": ["The vertex's step is from 8 k-points, with 36 filled bands and 34 empty ones. The numerical error is about ±0.18 eV, its largest part from the cycles' basis."], "uncertainty_of_the_calculation": {"band gap": "0.18 eV"}}}, "run_times": {"this_calculation": ["Our DFT code, HSE06 ground state for G₀W₀, with its SCF unconverged, 4 runs (8 atoms): from 12 s to 68 s (both of those: 4 k-points) on 16 vCPUs, summing to 2.3 min.", "Our DFT code, HSE06 ground state for G₀W₀, with its SCF unconverged (8 atoms, 4 k-points): 20 s on 4 vCPUs (Intel Xeon).", "Our DFT code, G₀W₀@HSE06 quasiparticle energies with their ground state, 5 runs (8 atoms): from 2.9 min (4 k-points, 611 bands, 105 eV screening cutoff) to 40 min (4×4×4 k-mesh, 565 bands, 100 eV screening cutoff) on 16 vCPUs, summing to 80 min.", "Our DFT code, G₀W₀@HSE06 quasiparticle energies with their ground state (8 atoms, 4 k-points, 565 bands, 100 eV screening cutoff): 4.1 min on 4 vCPUs (Intel Xeon).", "Our DFT code, r²SCAN+rVV10 single point with band energies (8 atoms, 5×5×5 k-mesh, bands at 10 k-points): 29 s on 4 vCPUs (Intel Xeon)."]}}